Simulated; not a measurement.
{"formula": "NiMnCl4", "space_group": "P2/m", "property": "band gap", "method": {"name": "HSE06, without phonons or spin–orbit coupling", "program": "dft", "known_error": "In our tests on 44 magnetic insulators of 3d metals, HSE06 missed the measured gap, mostly an edge of absorption, by 0.7 eV on average, and was usually too wide."}, "notes": ["Whether the gap is direct is judged in the zone of the magnetic cell, which is twice as large as the crystal's primitive cell and folds its bands.", "Excitations within a partly filled d shell can absorb light far below this gap.", "The remaining notes are on the crystal's structure and ground state.", "r²SCAN+U+rVV10 can choose the wrong magnetic order, or give one to a crystal that really has none."], "structure": {"cell": {"a": 6.209, "b": 3.567, "c": 5.784, "beta": 89.78}, "sites": [["Ni", "1a", 0, 0, 0], ["Mn", "1e", 0.5, 0.5, 0], ["Cl", "2m", 0.3208, 0, 0.7599], ["Cl", "2n", 0.1539, 0.5, 0.2317]], "relaxed_in": "r²SCAN+U+rVV10 (U = 2.4 eV on Ni and 1.7 eV on Mn)", "starting_structure": "a calculated one from the Alexandria database"}, "values": {"band_gap_eV": 3.61, "gap_type": "indirect", "least_direct_gap_eV": 3.72, "sizes_of_the_largest_moments_within_atomic_spheres_μB": {"Mn": 4.48, "Ni": 1.7, "Cl": 0.12}}, "ground_state": {"method": "r²SCAN+U+rVV10", "program": "dft", "energy_above_hull_meV_per_atom": 12, "band_gap_eV": 2.56, "magnetic_order": "antiferromagnetic"}, "run_times": {"this_property": ["HSE06 single point with band energies (12 atoms, 30 k-points, bands at 10 k-points, spin-polarised): 45 s on 16 vCPUs (Intel Xeon)."]}}